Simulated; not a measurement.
{"material": "amorphous SiO₂/largely crystalline HfO₂ with an oxide layer of Zr, at 3.6×10¹⁴ cations/cm²", "family": "thinner and thicker dipole layers between amorphous silica and largely crystalline hafnia", "design": {"dopant": "Zr", "codopant": null, "share": 50, "cations": 4}, "added_cations_1e14_per_cm2": {"Zr": 3.63}, "method": "Learned potentials made this structure. NEP89 quenched the two films, and PET-MAD relaxed them, and then, with every mass set to 25 u, melted the middle of the stack at 5000 K, held it at 3200 K for 4.5 ps, cooled it to 1400 K in 9 ps and then to 100 K, and relaxed it. r²SCAN at 500 eV (PAW, Γ point, dipole correction) then relaxed it for up to 12 steps, towards 0.12 eV/Å. Atoms tagged 0 stayed where the potentials put them, and those tagged 2 moved as one body. The undoped stacks' and crystalline oxides' values were calculated beforehand in the DFT code, with the same PAW files. A threshold shift is the vacuum step of a blank, which is the same stack with a layer of HfO₂, less this stack's. The blank's layer has as many cations as this one. What HSE06 adds to the blank is taken from a blank with eight. No cell was tested for whether bonds still join the silica to the hafnia.", "check_against_measurements": "At this dose the method failed its check. With La, Al and Y, mean shifts from the blank were 0.165 V off, where predicting no shift gives 0.166, though the three came out in the measured order. From the stack with no layer, which wasn't the check's zero, they were 0.05 V off. The measured values were interpolated or scaled from other doses, and the other elements and quantities are unchecked at this one. No measured shift was compared for Zr.", "limits": "There is no silicon channel, gate metal or fixed charge, and the layer was put at the interface by hand. The potentials have no explicit long-range electrostatics. PET-MAD's energies favour large dipoles more than r²SCAN's do, so it probably exaggerates differences between layers. The slab's free faces can set its gap. The melt's height is fixed by an assumed volume for each oxide, which the added thickness mostly repeats.", "note": "This is one small glass. Its step scatters from glass to glass by 0.6 to 1.2 V, depending on the layer, so only the mean of many is a prediction. A state's shares are as the DFT code divides it among the atoms, and another division would give other shares.", "zero_of_the_shifts": "The blank only adds HfO₂ to HfO₂, which should shift nothing, yet its vacuum step lies 0.21 ± 0.05 V from that of the stack with no layer, for an unknown cause. So the zero of these shifts is unsure by about that much, and those from the blank were mostly more negative than the measured ones. This layer's mean shift is negative from the blank and positive from the stack with no layer, so the calculation doesn't show which way it moves a threshold.", "threshold_shift_of_all_cells_V": {"mean": -0.005, "standard_error": 0.066, "cells": 126, "mean_from_the_stack_with_no_layer": 0.207}, "r2SCAN": {"vacuum_step_hafnia_less_silica_eV": -1.549, "slab_gap_eV": 4.121, "highest_filled_state_shares": {"O": 0.95, "Si": 0.0, "Hf": 0.05, "Zr": 0.0}, "lowest_empty_state_shares": {"O": 0.42, "Si": 0.0, "Hf": 0.52, "Zr": 0.05}, "threshold_shift_V": 0.871, "largest_force_left_eV_per_angstrom": 0.093, "dopants": {"Zr": {"effective_coordination_number": 4.58, "oxygen_bond_angstrom": 2.034, "share_of_its_oxygens_on_Si": 0.47, "share_of_its_oxygens_on_Hf": 0.53}}, "Si_O_Si_bridges": 42, "oxygens_on_one_Si": 12, "O_O_bonds": 0}, "structure_from_the_learned_potentials": {"cell_angstrom": [10.5, 10.5, 28.0], "elements": "O Si O Si O O O O O O Si O Si O O O O Si O Si O O O Si O O Si O O O O Si Si Si O O Si O Si O O O O O O O Si Si Si O Si O Si Si O Si O O O O Si O Si Si O O O O O O Si O O Hf O O O O O O O Hf O O Hf O O Hf Hf Hf Hf O O O O O Hf O O O O O Hf O Hf Hf Hf O Hf O Hf Hf O O O Hf O Hf Hf O O O O Hf O O O O O O Hf O O Hf O O Hf O O Hf Hf O O O Zr O O O O Zr O O Zr O Zr O", "tags": "100011000101101101011011100110011111000111001110001001111000010000000100112112122211122211122211212112212121122112112112212212222112221121122211111111111111", "positions_angstrom": [[1.03, 3.692, 9.938], [8.499, 0.38, 6.612], [6.005, 5.307, 8.204], [9.253, 5.872, 7.146], [9.186, 4.934, 14.393], [7.023, 3.796, 10.044], [2.183, 1.842, 8.392], [8.112, 10.235, 8.055], [0.698, 2.908, 6.472], [5.996, 9.203, 9.778], [9.8, 2.844, 7.319], [9.497, 8.382, 10.498], [0.982, 2.147, 9.472], [5.594, 0.103, 7.585], [3.113, 2.375, 11.551], [7.395, 8.883, 11.95], [1.512, 9.627, 8.061], [6.418, 10.038, 11.165], [10.091, 1.973, 8.656], [9.585, 6.85, 9.943], [4.51, 4.016, 10.118], [7.318, 10.379, 5.6], [6.952, 0.768, 10.175], [3.742, 3.87, 11.544], [4.392, 8.012, 11.973], [7.854, 5.862, 6.314], [1.434, 7.113, 6.297], [3.092, 10.244, 11.467], [2.721, 8.193, 10.006], [1.994, 0.681, 6.032], [9.397, 4.352, 7.685], [9.027, 8.637, 12.035], [2.233, 1.053, 11.807], [1.101, 4.92, 10.984], [7.736, 5.916, 16.46], [6.269, 8.398, 14.622], [5.011, 2.874, 6.397], [5.503, 6.865, 6.096], [4.252, 7.87, 6.104], [4.466, 4.012, 12.976], [9.811, 9.786, 12.92], [0.991, 1.169, 10.76], [9.069, 6.907, 8.41], [4.816, 9.271, 5.388], [0.555, 6.245, 10.249], [2.634, 5.066, 11.464], [7.571, 4.737, 11.235], [2.5, 8.381, 8.453], [2.096, 2.129, 6.788], [8.59, 2.023, 6.589], [2.951, 8.633, 11.532], [5.71, 4.23, 5.816], [5.738, 3.947, 9.08], [9.177, 5.806, 15.711], [4.455, 6.404, 14.345], [9.6, 3.941, 13.192], [8.581, 5.821, 10.641], [1.685, 7.072, 7.917], [0.053, 6.23, 6.179], [9.991, 10.393, 6.306], [1.025, 9.971, 6.531], [6.487, 5.656, 12.025], [6.66, 10.376, 8.767], [6.28, 5.552, 6.603], [3.852, 8.416, 7.571], [5.303, 1.534, 5.515], [3.381, 3.003, 6.362], [5.571, 2.79, 7.941], [1.128, 8.597, 5.702], [0.288, 4.612, 12.344], [5.718, 0.02, 5.962], [2.946, 6.941, 5.612], [9.567, 1.251, 16.548], [2.938, 1.175, 14.98], [6.373, 9.222, 20.792], [5.606, 7.292, 17.02], [10.07, 2.559, 13.827], [6.371, 3.975, 20.793], [1.021, 10.396, 18.815], [8.124, 3.649, 22.604], [8.123, 8.9, 22.605], [4.621, 5.089, 21.087], [9.42, 7.343, 12.898], [3.299, 8.321, 17.587], [9.959, 1.121, 18.425], [9.872, 9.223, 20.788], [1.13, 1.206, 22.552], [8.122, 10.338, 21.078], [1.63, 4.017, 17.165], [2.78, 1.378, 18.529], [5.898, 0.106, 14.476], [9.875, 1.248, 20.597], [4.624, 1.206, 22.551], [2.869, 3.976, 20.794], [8.306, 3.733, 12.259], [5.65, 0.063, 12.473], [4.623, 10.336, 21.079], [4.553, 0.378, 18.885], [1.12, 3.646, 22.612], [0.346, 9.761, 15.378], [1.8, 8.18, 12.558], [6.372, 6.499, 20.602], [2.872, 7.752, 22.183], [7.76, 0.65, 14.356], [2.872, 2.5, 22.179], [4.112, 7.901, 15.701], [9.872, 2.502, 22.18], [10.261, 5.206, 16.807], [1.46, 9.05, 17.0], [1.118, 8.9, 22.606], [1.122, 5.087, 21.086], [9.707, 6.476, 18.501], [3.313, 3.056, 17.823], [2.875, 1.253, 20.591], [6.608, 2.833, 18.016], [2.957, 6.502, 18.478], [4.618, 3.647, 22.607], [6.361, 4.817, 17.855], [7.284, 8.132, 16.572], [9.875, 3.972, 20.793], [8.115, 1.21, 22.549], [1.343, 5.212, 18.901], [1.128, 6.459, 22.555], [1.121, 10.339, 21.078], [6.53, 10.119, 16.682], [2.877, 6.502, 20.599], [2.871, 9.227, 20.797], [9.872, 6.498, 20.602], [8.124, 6.458, 22.557], [2.946, 5.555, 16.661], [6.403, 0.933, 18.301], [6.37, 1.249, 20.593], [4.623, 8.896, 22.605], [6.373, 7.75, 22.184], [0.921, 7.609, 18.238], [8.146, 5.19, 18.955], [9.872, 7.755, 22.181], [4.648, 5.371, 18.906], [8.167, 0.278, 18.959], [6.37, 2.501, 22.177], [8.124, 5.088, 21.084], [4.622, 6.456, 22.561], [2.395, 0.459, 16.763], [0.87, 2.538, 18.365], [5.787, 7.193, 12.976], [8.555, 7.998, 18.093], [2.364, 3.178, 15.348], [1.802, 0.935, 13.373], [4.782, 1.797, 14.829], [9.648, 0.798, 14.55], [9.508, 7.389, 15.516], [5.606, 4.377, 16.063], [4.118, 4.355, 14.924], [3.985, 9.777, 14.946], [0.428, 8.205, 14.025], [2.016, 7.852, 15.409]]}, "structure_after_r2SCAN": {"cell_angstrom": [10.5, 10.5, 28.0], "elements": "O Si O Si O O O O O O Si O Si O O O O Si O Si O O O Si O O Si O O O O Si Si Si O O Si O Si O O O O O O O Si Si Si O Si O Si Si O Si O O O O Si O Si Si O O O O O O Si O O Hf O O O O O O O Hf O O Hf O O Hf Hf Hf Hf O O O O O Hf O O O O O Hf O Hf Hf Hf O Hf O Hf Hf O O O Hf O Hf Hf O O O O Hf O O O O O O Hf O O Hf O O Hf O O Hf Hf O O O Zr O O O O Zr O O Zr O Zr O", "tags": "100011000101101101011011100110011111000111001110001001111000010000000100112112122211122211122211212112212121122112112112212212222112221121122211111111111111", "positions_angstrom": [[1.026, 3.668, 9.983], [8.499, 0.38, 6.612], [6.005, 5.307, 8.204], [9.253, 5.872, 7.146], [9.127, 4.865, 14.333], [7.042, 3.819, 10.02], [2.183, 1.842, 8.392], [8.112, 10.235, 8.055], [0.698, 2.908, 6.472], [6.048, 9.21, 9.796], [9.8, 2.844, 7.319], [9.608, 8.388, 10.458], [0.983, 2.136, 9.476], [5.594, 0.103, 7.585], [3.118, 2.383, 11.636], [7.522, 8.97, 11.892], [1.512, 9.627, 8.061], [6.492, 10.098, 11.145], [10.091, 1.973, 8.656], [9.642, 6.852, 9.918], [4.513, 3.962, 10.111], [7.318, 10.379, 5.6], [6.946, 0.828, 10.126], [3.771, 3.868, 11.548], [4.535, 8.065, 11.936], [7.854, 5.862, 6.314], [1.434, 7.113, 6.297], [3.167, 10.256, 11.438], [2.788, 8.184, 9.991], [1.994, 0.681, 6.032], [9.397, 4.352, 7.685], [9.145, 8.695, 11.98], [2.264, 1.029, 11.804], [1.149, 4.946, 10.963], [7.914, 5.993, 16.418], [6.512, 8.464, 14.551], [5.011, 2.874, 6.397], [5.503, 6.865, 6.096], [4.252, 7.87, 6.104], [4.544, 4.046, 12.943], [9.991, 9.817, 12.825], [1.025, 1.146, 10.758], [9.069, 6.907, 8.41], [4.816, 9.271, 5.388], [0.616, 6.244, 10.179], [2.683, 5.074, 11.433], [7.64, 4.731, 11.203], [2.5, 8.381, 8.453], [2.096, 2.129, 6.788], [8.59, 2.023, 6.589], [3.071, 8.637, 11.505], [5.71, 4.23, 5.816], [5.738, 3.947, 9.08], [9.32, 5.741, 15.632], [4.663, 6.485, 14.286], [9.681, 3.959, 13.115], [8.642, 5.838, 10.64], [1.685, 7.072, 7.917], [0.053, 6.23, 6.179], [9.991, 10.393, 6.306], [1.025, 9.971, 6.531], [6.58, 5.638, 12.04], [6.66, 10.376, 8.767], [6.28, 5.552, 6.603], [3.852, 8.416, 7.571], [5.303, 1.534, 5.515], [3.381, 3.003, 6.362], [5.571, 2.79, 7.941], [1.128, 8.597, 5.702], [0.337, 4.778, 12.35], [5.718, 0.02, 5.962], [2.946, 6.941, 5.612], [9.815, 1.4, 16.405], [3.141, 1.237, 14.889], [6.54, 9.28, 20.653], [5.769, 7.381, 16.951], [10.288, 2.61, 13.689], [6.537, 4.033, 20.654], [1.164, 10.444, 18.672], [8.29, 3.707, 22.465], [8.29, 8.958, 22.466], [4.788, 5.147, 20.948], [9.453, 7.408, 12.89], [3.449, 8.371, 17.485], [10.125, 1.204, 18.291], [10.038, 9.281, 20.65], [1.296, 1.265, 22.413], [8.288, 10.396, 20.94], [1.786, 4.027, 17.051], [2.954, 1.407, 18.394], [6.127, 0.212, 14.45], [10.042, 1.306, 20.459], [4.79, 1.265, 22.412], [3.036, 4.034, 20.655], [8.426, 3.684, 12.147], [5.755, 0.11, 12.466], [4.79, 10.395, 20.941], [4.725, 0.422, 18.749], [1.287, 3.705, 22.473], [0.366, 9.708, 15.359], [1.928, 8.141, 12.513], [6.539, 6.557, 20.463], [3.038, 7.811, 22.044], [7.988, 0.735, 14.226], [3.038, 2.558, 22.04], [4.27, 7.995, 15.608], [10.039, 2.56, 22.041], [10.392, 5.088, 16.702], [1.594, 9.09, 16.915], [1.284, 8.958, 22.467], [1.289, 5.145, 20.947], [9.864, 6.525, 18.348], [3.503, 3.066, 17.672], [3.041, 1.311, 20.453], [6.809, 2.897, 17.91], [3.111, 6.542, 18.352], [4.784, 3.705, 22.468], [6.532, 4.878, 17.779], [7.439, 8.186, 16.483], [10.042, 4.03, 20.654], [8.282, 1.268, 22.41], [1.524, 5.242, 18.767], [1.295, 6.517, 22.417], [1.287, 10.397, 20.94], [6.727, 10.204, 16.57], [3.043, 6.561, 20.46], [3.037, 9.285, 20.658], [10.038, 6.557, 20.463], [8.29, 6.517, 22.418], [3.096, 5.58, 16.538], [6.573, 1.013, 18.2], [6.537, 1.307, 20.454], [4.79, 8.954, 22.466], [6.54, 7.809, 22.045], [1.097, 7.622, 18.131], [8.327, 5.233, 18.843], [10.039, 7.813, 22.042], [4.799, 5.408, 18.784], [8.341, 0.344, 18.821], [6.537, 2.56, 22.038], [8.291, 5.147, 20.945], [4.789, 6.514, 22.422], [2.546, 0.496, 16.62], [1.076, 2.58, 18.292], [5.981, 7.268, 12.908], [8.75, 8.076, 17.982], [2.524, 3.219, 15.234], [1.86, 0.862, 13.384], [4.991, 1.865, 14.815], [9.882, 0.848, 14.437], [9.812, 7.276, 15.464], [5.797, 4.476, 15.988], [4.277, 4.45, 14.888], [4.203, 9.852, 14.858], [0.548, 8.21, 13.964], [2.205, 7.948, 15.307]]}, "run_times": ["melt and quench of 2 cells with the learned potential PET-MAD, 64 runs (156 atoms): 1,876 to 5,556 s each on 4 vCPUs (AMD EPYC, Intel Xeon).", "r²SCAN relaxation, 128 runs (156 atoms): 100 to 693 s each on 16 vCPUs (AMD EPYC, Intel Xeon).", "HSE06 single point, 4 runs (156 atoms): 367 to 879 s each on 16 vCPUs (AMD EPYC, Intel Xeon)."]}